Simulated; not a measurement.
{"fragment": "H", "formula": "H", "covered_by": "CH3*, 8 in the cell, or 8.2 a nm²", "face": "CsCl-type RuSi(110)", "about": "Part of a network of reactions for the thermal atomic layer deposition of RuSi on itself. The slab was cut from the crystal at rev-vdW-DF2's lattice (a = 2.931 Å), and is 6.3 Å thick, with its lowest 50% of atoms held and Ru and Si outermost. In rev-vdW-DF2 it had the lowest surface energy of 8 endings of 5 low-index faces that aren't polar, each in its smallest cell, at chemical potentials midway between those of the film's equilibria with its two neighbouring solids. In rev-vdW-DF2's tests of this slab with Cl, CO and an adatom, a finer k-mesh than the energies' moved an energy of adsorption by up to 0.03 eV (1.5%), a wider cell (where the site was the same) by 0.02 eV (1.1%), and more held layers by 0.04 eV (2.2%), where the percentages are of those energies' mean size. The film is taken to be this form of the crystal, though it may grow in another, or be amorphous.", "method": "Plane-wave PAW DFT in our DFT code. rev-vdW-DF2 made the structures and vibrations, from starts that learned potentials proposed, and r²SCAN+rVV10, optB88-vdW and RPBE are single points on those structures. optB88-vdW is close kin to rev-vdW-DF2, so their agreement shows little. RPBE has no dispersion, so it binds large fragments too weakly, to the slab and to each other. A star marks what is adsorbed. Energies are electronic, with no zero-point energy unless they say so. PET-MAD ran with D3 dispersion. The slab is Ru32Si32, with its lowest 32 atoms held, in a cell of 0.97 nm² by 22.5 Å, with a dipole correction. Its k-mesh is 2×2 shifted for structures and 3×3 for energies, which are extrapolated from a Gaussian smearing of 0.2 eV. Each energy had a search for lower electronic states. rev-vdW-DF2's also tested for a magnet, and the other methods have spin only where it found one. In a bond or a structure the slab's atoms are marked (s) and the layer's (l), and z is from the slab's highest atom under the layer alone. Atoms count as bonded within 1.22 times the sum of their covalent radii plus 0.1 Å, and hollows of different stacking aren't told apart. Wavenumbers are with the slab held still, so by the reduced mass the stretch of a bond to one of its atoms is too low, by up to about half where that atom is much the lighter. The layer is held still too, so the stretch of a heavy atom's bond to one of its light atoms can be several times too low. The layer's copies are spectators, and whatever the equation names is added to them. Every structure has that same count, which stay whole on the slab but are arranged anew, and its energy is taken against the layer alone, as its own search arranged it, which needn't be the lowest way. What is added can squeeze the spectators into the rest of a small cell, which can cost more than on a wide face at this coverage. Only a metal atom that is added, bare or in a complex, may bond to spectators, and not if one of its ligands is their like. Any other bond to one counts as another species, and so as another step. Whether such a layer would form, or last at a process's temperature, isn't tested here.", "the_layer_alone_in_rev-vdW-DF2": {"copies_by_their_bonds": {"C to 1 Ru": 4, "C to 1 Si": 4}, "it_rebuilds_the_face": "It moves atoms of the slab by up to about 0.8 Å."}, "known_errors": ["Against 9 binding energies of H, O and small molecules on Ru, Rh and Ir, derived from measurements, the mean absolute error was 0.33 eV (29% of the mean size) in rev-vdW-DF2, 0.49 (43%) in r²SCAN+rVV10, 0.33 (29%) in optB88-vdW and 0.29 (25%) in RPBE. In rev-vdW-DF2, all of them were too strong. RPBE's error is mostly that of NH₃ and two alkanes, which it binds too weakly or not at all. In rev-vdW-DF2, 7 differences between them of over 0.2 eV (0.61 on average) were 25% off, and 100% had the right sign. So rev-vdW-DF2 missed our pass mark (0.2 eV and 25%, with differences under 50% off and 85% right in sign). Trends between faces are barely tested. No measured case had a halogen, a precursor or a large ligand, or was on Mo or a compound.", "That check is of clean faces. Among spectators only two values were checked, water's binding among O on Ru and CO's barrier to burning among O on Rh (with 0.44 of a layer, against the measured 0.5), and the mean absolute error was 0.18 eV (20% of the mean size) in rev-vdW-DF2, 0.33 (37%) in r²SCAN+rVV10, 0.18 (21%) in optB88-vdW and 0.27 (30%) in RPBE. These are too few for a pass.", "A lower arrangement may exist. A fragment that is no step's reactant has seldom had such a start.", "Of 161 random states and tops on covered faces, a search twice as long from another seed found one lower by over 0.1 eV for 29 (18%), by 1.12 eV at most, and only a higher one for 25. It found one for 1 of the 2 that had none.", "In 14 random cases with no spin in the narrower cells, VASP's r²SCAN+rVV10 gave the saddles' heights over their two ends within 0.008 eV of this program's on average (1.0% of their mean size), and 0.04 eV at worst."], "search": "The learned potential PET-MAD relaxed 128 starts, and then 64 changes to the lowest. Some were set aside, as a spectator rose out of contact with the slab (9 starts); a spectator broke up (5 starts). Another learned potential relaxed the lowest again. DFT relaxed 5 of the proposed structures.", "reaction": "0.5 H2(g) → H*", "its_energy_eV": {"covered": {"rev-vdW-DF2": -0.13, "r²SCAN+rVV10": -0.01, "optB88-vdW": -0.22, "RPBE": -0.05, "range": "0.21 eV, 205% of their mean size (0.21 eV without RPBE)", "signs": "too near zero to tell"}, "clean": {"rev-vdW-DF2": -0.22, "r²SCAN+rVV10": -0.28, "optB88-vdW": -0.19, "RPBE": -0.09}}, "rise_from_the_clean_face_eV": {"rev-vdW-DF2": 0.1, "r²SCAN+rVV10": 0.26, "optB88-vdW": -0.03, "RPBE": 0.04, "range": "0.29 eV, 270% of their mean size (0.29 eV without RPBE)", "signs": "too near zero to tell"}, "in_rev-vdW-DF2": {"bonded": "H to 1 Ru", "bonded_on_the_clean_face": "H to 1 Ru", "bonds_to_the_slab_Å": {"H1–Ru(s)": [1.61]}, "bader_charge_e": -0.15, "work_function_eV": {"the_layer_alone": 4.51, "with_it": 4.61}, "wavenumbers_cm-1": "486 629 1994", "to_the_nearest_spectators_Å": ["H1–H(l) 2.15", "H1–H(l) 2.23", "H1–H(l) 2.28"], "structure_Å": "H1 0.00 0.00 0.78; Ru(s) 0.12 0.03 -0.83; H(l) 1.55 0.41 2.21; H(l) -1.49 -1.33 1.78; H(l) -0.71 1.57 2.27"}, "notes_on_the_results": {"doubts": ["H*, with the layer, moves an atom of the slab by about 0.83 Å, so it doesn't simply lie on the face as that was cut."]}, "run_times": ["a search for a fragment's layers with the learned potential PET-MAD (120 atoms): 3,605 s on 16 vCPUs (AMD EPYC).", "anneals by molecular dynamics, and relaxations with a learned potential, and not DFT (96 atoms): 115 s on one shared H100.", "relaxations with a learned potential, and not DFT, 2 runs (96 to 97 atoms): 1 to 2 s each on one shared H100.", "rev-vdW-DF2 relaxation of a slab in our DFT code, 10 runs (96 to 97 atoms): 44 to 208 s each on 16 vCPUs (AMD EPYC, Intel Xeon).", "rev-vdW-DF2 single point on a slab in our DFT code, with a search for lower electronic states, 3 runs (96 to 97 atoms): 24 to 247 s each on 16 vCPUs (AMD EPYC, Intel Xeon).", "a search for a fragment's poses with the learned potential PET-MAD (65 atoms): 61 s on 16 vCPUs (AMD EPYC).", "a search for a fragment's poses among spectators with the learned potential PET-MAD (97 atoms): 536 s on 16 vCPUs (Intel Xeon).", "r²SCAN+rVV10 single point on a slab in our DFT code, with a search for lower electronic states, 2 runs (96 to 97 atoms): 101 to 106 s each on 16 vCPUs (AMD EPYC).", "optB88-vdW single point on a slab in our DFT code, with a search for lower electronic states, 2 runs (96 to 97 atoms): 31 to 43 s each on 16 vCPUs (AMD EPYC).", "RPBE single point on a slab in our DFT code, with a search for lower electronic states, 2 runs (96 to 97 atoms): 22 to 34 s each on 16 vCPUs (AMD EPYC).", "rev-vdW-DF2 force constants of an adsorbate by finite differences in our DFT code (97 atoms): 50 s on 16 vCPUs (AMD EPYC)."]}